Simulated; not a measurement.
{"formula": "LaPdSbO6", "space_group": "P312", "property": "point defect", "of": {"defect": "La on Pd's site"}, "method": {"name": "HSE06 supercell at one k-point, with the atoms held where r²SCAN left them after a search in PBEsol, and corrected for its size", "program": "VASP 6.6.1, with our DFT code for the band gap and the permittivities, and pydefect 0.10.1 for the correction", "known_error": "This sort of defect wasn't checked systematically, but donors' levels deeper than 0.1 eV were 0.3 eV from measured ones on average, and anion vacancies' 0.5 eV; it binds localised holes less deeply than our study in r²SCAN, by up to 2 eV in the widest gaps."}, "notes": ["Charges from +1 to −1 were calculated, in a supercell of 72 atoms whose images lie 10.5 Å apart. There, at one mean-value k-point, away from Γ, VASP relaxed eleven defect structures with PBEsol, and then, with r²SCAN, the best at each charge that the defect held. A relaxation stops, often at its first step in the second functional, once it is predicted to gain under 4 meV more in the first or 8 meV in the second, and that gain is counted. One that runs out of steps may have up to 50 meV left. The size correction (after Kumagai and Oba) uses a static permittivity of 12.9 to 15.3 by axis.", "Where La has a partly filled d or f shell, its levels are less sure, since its structures and spins come from semilocal functionals, and a hybrid too can misplace such a shell.", "Only the nearest neighbours are listed, so longer bonds may be left out.", "In such a compound of Pd, HSE06's gap may be too wide as well as too narrow, and the levels' depths err with it.", "The remaining notes are on the crystal's structure and ground state.", "In our tests on compounds of Rh, Ir, Pd, Pt or Au with oxygen or a halogen, the gap in r²SCAN was typically 30 to 50% narrower than HSE06's, which may itself be too wide."], "caution": "Some of these results are doubtful; see the notes after them.", "structure": {"cell": {"a": 5.232, "c": 5.237}, "sites": [["La", "1a", 0, 0, 0], ["Pd", "1d", "1/3", "2/3", 0.5], ["Sb", "1f", "2/3", "1/3", 0.5], ["O", "6l", 0.3673, 0.0014, 0.7107]], "relaxed_in": "r²SCAN", "starting_structure": "a calculated one, made by putting other elements into a structure from the Materials Project or the Crystallography Open Database and relaxing it with the learned potential PET-OMat"}, "values": {"host_band_gap_eV": 3.55, "stable_charges": [0, -1], "further_charges_may_be_stable": true, "transition_levels": [{"charges": "0/-1", "above_valence_band_eV": 0.47, "below_conduction_band_eV": 3.08}]}, "ground_state": {"method": "r²SCAN", "program": "our DFT code", "energy_above_hull_meV_per_atom": 0, "magnetic_order": "none"}, "notes_on_the_results": {"notes": ["VASP then ran HSE06 on three of the defect's structures and on the perfect cell, with the atoms held. Those are the states that were stable in r²SCAN or might become so, with any other spin that lay lowest in PBEsol but that neither of the two could hold, and the hybrid hasn't tested any other charge. The valence-band top is the perfect cell's highest level, moved by r²SCAN's step from its k-point to the true top, and the gap of 3.6 eV is HSE06's by our DFT code. These values leave out spin–orbit coupling, which narrows the ground state's gap by 0.05 eV.", "As the Fermi level rises through the gap, the defect's charge goes from 0 to −1. (0/−1) lies 0.47 eV above the valence-band top and 3.08 eV below the conduction-band bottom. No positive state was found to be stable in the gap (but no starting structure put a second hole into the first one's distortion).", "Counting from the valence-band top, the study from r²SCAN's energies, in the same gap, has (0/−1) at 0.73 eV. That study's energy at a charge of 0 isn't plain r²SCAN's, whose self-interaction tends to spread a carrier. The trapped hole's energy is taken from its orbital, as calculated in the same structure without that carrier.", "At a charge of −1, it has 6 O at 2.30 to 2.47 Å, where Pd had 6 O at 2.00 Å, and lies 0.6 Å off the site. At a charge of 0, with one unpaired electron and 73% of the atoms' spin on two O and one Pd, it has 6 O at 2.29 to 2.49 Å, where Pd had 6 O at 2.00 Å, and lies 0.6 Å off the site.", "At a charge of 0 a carrier has a wide orbital, which in so small a cell gains up to 0.13 eV too much by exchange with itself, so it may be bound that much less. With self-interaction taken out, the study in r²SCAN traps a hole 0.73 eV from the valence-band top, at a charge of 0. Methods can differ by half an eV or more on such a carrier, even on one structure."]}, "run_times": {"this_property": ["Our DFT code, r²SCAN single point (9 atoms, 81 k-points): 6 s on 4 vCPUs (AMD EPYC).", "Our DFT code, HSE06 single point with band energies (9 atoms, 81 k-points, bands at 7 k-points): 1.8 min on 16 vCPUs (AMD EPYC).", "Our DFT code, r²SCAN single point with band energies (9 atoms, 6×6×6 k-mesh, bands at 4 k-points): 10 s on 4 vCPUs (AMD EPYC).", "Our DFT code, r²SCAN DFPT Γ-point phonons, permittivity and Born charges with their ground state (9 atoms, 5×5×5 k-mesh, further k-points of its own for the field's response): 99 s on 4 vCPUs (Intel Xeon Platinum 8259CL).", "pydefect, finite-size charge corrections, 18 runs: 2 to 4 s each on 4 vCPUs, summing to 45 s.", "Its runs, timed or not, include those on the perfect crystal, and the semilocal search for the defect's structures."]}}